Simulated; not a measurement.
{"formula": "NiCu", "space_group": "Pnma", "property": "orbital make-up of the electronic states", "method": {"name": "r²SCAN, with Löwdin's projections of the states", "program": "our DFT code", "known_error": "In our tests on 61 crystals, our DFT code and VASP agreed within 0.05 eV on a centre and 1 point on a share nine times in ten, but another choice of orbitals often changes a share by 10 to 60% of itself, and typically moves a centre by 0.1 eV, or by 0.3 for an early metal's d and 0.7 for a metal's p."}, "notes": ["Our DFT code projects the states on free atoms' orbitals, made orthogonal by Löwdin's method, and our own script averages over energy, so counts and shares are approximate.", "A shell's centre is the mean energy of the middle 80% of its filled states, over all its element's atoms, and its marks are the means around their 10% and 90% points. Its count includes its share of the bonds, so a formally empty shell has one too.", "Energies are from the Fermi level, and states are counted down to −12 eV. A shell may have gaps between its marks, so its centre is a mean and needn't be a level. Weight in a distant band can pull a mark far out, and the centre too.", "Densities of states are of both spins, and are converged to about 5%, except beside narrow peaks and in dips. Those at the Fermi level are averaged over about 0.1 eV, so beside a steep edge they take in its tail.", "The rest of the states lies in shells that aren't named, such as most elements' outer s, or in no orbital, as between the atoms. Most metals' empty p shells aren't projected on, so their neighbours' counts and shares take in part of that weight.", "The remaining notes are on the crystal's structure and ground state.", "r²SCAN can give a metal moments that are too large, or that the real one lacks, and can choose the wrong order."], "caution": "The crystal's structure or ground state is in some doubt; see the notes after the results.", "structure": {"cell": {"a": 7.088, "b": 3.511, "c": 7.018}, "sites": [["Ni", "4c", 0.121, 0.25, 0.0001], ["Ni", "4c", 0.3741, 0.25, 0.2531], ["Cu", "4c", 0.1264, 0.25, 0.5011], ["Cu", "4c", 0.3749, 0.25, 0.7504]], "relaxed_in": "r²SCAN", "starting_structure": "a calculated one from the Alexandria database"}, "values": {"filled_shells": {"Ni 3d": {"electrons_per_atom": 8.9, "centre_eV": -1.88, "lower_mark_eV": -4.0, "upper_mark_eV": -0.6}, "Cu 3d": {"electrons_per_atom": 9.8, "centre_eV": -3.04, "lower_mark_eV": -4.5, "upper_mark_eV": -1.4}}, "states_at_the_fermi_level_per_eV_per_atom": 0.79, "mean_states_per_eV_per_atom_in_ranges_from_the_fermi_level": {"−1.5 to 0 eV": 1.76, "−0.3 to 0 eV": 0.91, "0 to 0.3 eV": 0.81, "0 to 1.5 eV": 0.43}, "shares_at_the_fermi_level_percent": {"Ni 3d": 76, "Cu 3d": 10, "the rest": 14}, "states_at_the_fermi_level_per_eV_per_atom_of_its_element": {"Ni 3d": 1.2, "Cu 3d": 0.16}}, "ground_state": {"method": "r²SCAN", "program": "our DFT code", "energy_above_hull_meV_per_atom": 52, "magnetic_order": "ferromagnetic"}, "notes_on_the_results": {"notes": ["Within 1.5 eV of the Fermi level the density of states, per eV and atom and averaged over about 0.1 eV, is highest (3.21) at −0.90 eV. Within 1.5 eV of the Fermi level it is lowest (0.27) at the upper end of that range.", "The remaining notes are on the crystal's structure and ground state.", "Another structure of this formula, one from the Materials Project in space group R-3m, lies 13 meV per atom below the crystal."]}, "run_times": {"this_property": ["Our DFT code, r²SCAN single point with density of states (16 atoms, 250 k-points, 1,900-point k-mesh for the density of states, spin-polarised): 2.9 min on 16 vCPUs (AMD EPYC)."]}}